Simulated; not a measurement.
{"formula": "SrInBi4", "space_group": "Cmcm", "property": "optical response and colour of a metal", "method": {"name": "r²SCAN+rVV10", "program": "dft", "known_error": "In our tests on 21 metals, its reflectance near 633 nm missed the measured one by 4 percentage points in the median, but by 19 to 28 in copper, TiN and AuAl₂, and in an earlier test by 38 in VN."}, "notes": ["The spectrum is that of independent particles, without local fields or spin–orbit coupling. The free electrons' damping isn't calculated, but taken as 0.1 eV. The transitions between bands are smeared by 0.1 eV, and their lifetimes, which would smooth peaks and dips, are left out.", "A reflectance is a flat surface's at normal incidence, and the colour is that of its mirror reflection in daylight. They and ε are means over polarisations. The film is free-standing and has that mean ε, and the sunlight is AM1.5G. The sphere is far smaller than the wavelength, and a value for a range is a mean over photon energy.", "The lowest plasmon is taken as the first energy at which ε₁ rises through zero with an ε₂ under 2, or under 5 if that zero is sharp. The strongest peak of energy loss can lie far higher. Over 8 eV ε₁ often grazes zero, so the plasmon can be many eV wide, and another zero could have counted. Its energy hasn't been tested against measurement."], "caution": "The crystal's structure or ground state is in some doubt; see the notes after the results.", "structure": {"cell": {"a": 6.846, "b": 18.488, "c": 6.248}, "sites": [["Sr", "4c", 0, 0.0996, 0.25], ["In", "4c", 0, 0.5952, 0.25], ["Bi", "8g", 0.2297, 0.4324, 0.25], ["Bi", "8g", 0.2771, 0.2631, 0.25]], "relaxed_in": "r²SCAN+rVV10", "starting_structure": "a calculated one from the Alexandria database"}, "values": {"unscreened_plasma_energy_of_free_electrons_eV": 4.43, "least_unscreened_plasma_energy_over_polarisations_eV": 3.84, "polarisation_of_plasmon_and_onset": "along a", "lowest_plasmon_eV": 12.22, "interband_onset_eV": null, "reflectance_percent": {"450 nm": 68, "550 nm": 69, "633 nm": 72, "650 nm": 72}, "permittivity_at_633_nm": {"ε1": -16, "ε2": 19}, "interband_ε2": {"0.5 eV": 124, "0.75 eV": 68, "1 eV": 52, "1.25 eV": 38, "1.5 eV": 32, "2 eV": 18, "3 eV": 8.1, "5 eV": 5.1}, "plasmonic_quality_−ε1/ε2_at_633_nm": 0.84, "colour_CIELAB": {"L*": 87, "a*": 1, "b*": 1, "C*": 1}, "sunlight_absorbed_by_an_opaque_piece_percent": 26, "daylight_through_a_10_nm_film_percent": 23, "width_of_hyperbolic_range_eV": 0.0, "absorption_of_a_small_sphere_in_water_um2_per_um3": {"400 to 700 nm": 15, "700 to 1350 nm": 3.2}, "mean_interband_ε2_from_800_to_2500_nm": 57}, "ground_state": {"method": "r²SCAN+rVV10", "program": "dft", "energy_above_hull_meV_per_atom": 120, "magnetic_order": "none"}, "notes_on_the_results": {"notes": ["The free electrons' plasma energy is 4.43 eV (4.8 along a, 4.6 along b and 3.8 along c). The plasmon is given for light polarised along a, where the crystal conducts best. With the transitions between bands, the lowest plasmon lies at 12.22 eV, where that polarisation's ε₁ rises through zero and ε₂, with the free electrons' part, is 0.50.", "For light polarised along a, the ε₂ of the transitions between bands is already over 1 at 0.3 eV, the lowest energy that is looked at, so no onset is given. A clear window, in which it stays under 1 just above the plasmon, is looked for only where the plasmon lies under 5 eV.", "At 633 nm, depending on the polarisation, it reflects 70% along a, 77% along b and 69% along c, a contrast of 8 points.", "The absorption of a small sphere of it in water has no strong, clear peak between 0.5 and 5 eV, but rises to 104 μm² per μm³ by 5 eV. The sphere's plasmon needs ε₁ near −3.5 and a small ε₂.", "The remaining notes are on the crystal's structure and ground state.", "The crystal's relaxation moved far from the starting structure."]}, "run_times": {"this_property": ["r²SCAN+rVV10 single point with independent-particle optics (12 atoms, 160 k-points, 80-point k-mesh for the optics, 201 bands, k·p interpolation between the k-points): 66 s on 16 vCPUs (Intel Xeon)."]}}